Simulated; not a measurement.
{"material": "amorphous Co₉₁Ta₅Zr₄", "nominal_atomic_percent": {"Co": 91, "Ta": 5, "Zr": 4}, "how_its_cells_were_made": "The learned potential PET-OMat-S 1.0 cooled 4 melts of about 100 atoms (starting temperature 1700 to 1800 K) at 13 to 39 K/ps, with its pressure corrected to DFT's, to 45% of their starting temperature, and then to 300 K in a few ps. VASP, in r²SCAN at one k-point, with collinear spin from a ferromagnetic start, then relaxed each glass's atoms and volume at 0 K. So fast a quench leaves more disorder than a real glass has, and the composition may really crystallise or unmix.", "cell": "Number 1 of 4. One cell's values scatter about the glass's.", "atoms_in_the_cell": {"Co": 91, "Ta": 5, "Zr": 4}, "structure": {"method": "A learned potential's quench, relaxed in r²SCAN by VASP.", "cubic_cell_side_angstrom": 10.531, "positions_angstrom": {"Co": [[3.11, 2.1, 7.05], [7.78, 10.15, 8.22], [6.74, 5.62, 4.25], [4.21, 2.51, 2.35], [5.33, 7.49, 5.17], [4.77, 3.94, 4.1], [5.25, 3.03, 6.75], [4.58, 0.32, 2.92], [5.2, 5.15, 6.08], [4.61, 1.69, 4.95], [5.14, 0.58, 7.04], [5.51, 0.0, 9.39], [2.82, 9.25, 1.62], [5.72, 6.75, 2.53], [1.11, 0.95, 8.22], [3.71, 0.89, 0.42], [2.93, 5.05, 10.04], [0.0, 5.39, 3.1], [8.62, 1.81, 4.36], [8.92, 8.77, 9.86], [4.07, 8.3, 3.25], [6.01, 7.01, 7.29], [2.5, 8.13, 5.07], [10.34, 0.68, 3.3], [7.97, 7.61, 5.43], [2.68, 2.53, 9.42], [5.11, 2.34, 8.9], [6.13, 4.07, 2.07], [4.62, 9.71, 5.04], [1.83, 1.0, 1.98], [0.5, 9.42, 5.27], [8.94, 9.23, 3.66], [1.69, 6.03, 7.89], [6.98, 3.74, 10.35], [10.46, 7.42, 8.89], [9.49, 0.72, 9.77], [3.97, 6.79, 8.89], [4.6, 3.58, 0.2], [6.93, 3.46, 5.18], [0.85, 9.18, 2.76], [6.61, 9.25, 6.46], [4.44, 8.85, 7.39], [8.33, 7.79, 7.72], [2.07, 6.96, 2.7], [9.64, 4.44, 0.95], [2.47, 10.35, 3.96], [9.74, 5.42, 7.52], [0.39, 3.77, 4.78], [5.73, 5.87, 0.29], [3.77, 6.06, 4.21], [3.52, 6.62, 6.6], [10.09, 9.71, 7.8], [3.63, 8.96, 9.81], [9.35, 5.64, 5.15], [5.95, 1.57, 0.91], [2.24, 4.46, 3.37], [7.39, 0.07, 2.51], [9.31, 1.59, 7.66], [0.38, 5.19, 9.7], [1.88, 7.24, 10.2], [10.39, 7.49, 6.46], [8.83, 10.25, 5.85], [3.54, 4.37, 7.91], [7.51, 7.93, 1.19], [9.5, 9.98, 1.42], [3.31, 0.35, 8.63], [2.84, 4.04, 5.67], [2.49, 2.21, 4.02], [7.25, 1.5, 6.64], [9.11, 3.46, 6.22], [1.4, 5.93, 5.38], [0.02, 7.47, 4.1], [9.28, 3.38, 9.26], [5.67, 5.03, 8.61], [8.41, 6.92, 3.23], [7.8, 5.51, 1.58], [7.33, 1.67, 9.28], [6.59, 8.7, 3.63], [1.41, 5.18, 1.25], [6.45, 2.14, 3.28], [0.55, 2.46, 10.47], [7.41, 3.6, 7.87], [7.5, 10.33, 0.18], [2.81, 10.47, 6.26], [2.42, 3.13, 1.17], [3.93, 5.11, 1.91], [7.51, 5.5, 6.59], [0.4, 2.97, 2.55], [8.59, 4.06, 3.46], [3.89, 7.2, 0.88], [6.67, 0.32, 4.73]], "Ta": [[8.2, 5.88, 9.47], [1.93, 8.62, 7.69], [0.95, 3.58, 7.76], [5.39, 9.35, 1.21], [6.24, 8.09, 9.41]], "Zr": [[8.61, 2.16, 1.41], [0.59, 1.37, 5.75], [1.12, 10.0, 10.36], [10.14, 7.26, 1.19]]}}, "density": {"method": "The volume that VASP's r²SCAN gave after the learned potential's quench.", "known_error": "Against 31 measured amorphous metals it was 3% high on average, and its root-mean-square error in a change was 9%.", "g_per_cm3": 9.43}}